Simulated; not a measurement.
{"material": "amorphous Al₀.₇Zr₀.₃O₁.₆₅ on 4H-SiC", "family": "amorphous insulators on GaN and silicon carbide", "design": {"channel": "4H-SiC", "host": "Al", "guest": "Zr", "share": 0.3, "nitrogen": 0}, "what": "band alignment of amorphous Al₀.₇Zr₀.₃O₁.₆₅ on 4H-SiC(0001)", "method": "The line-up is the mean of 10 stacks in r²SCAN, and the insulator's edges are the median of 6 vibrating cells in dielectric-dependent PBE0. All were quenched with the learned potential PET-MAD. The channel's edges are HSE06's, with spin–orbit coupling. The code is our DFT code, but for the channel's lattice and spin–orbit shift and the permittivity, which are VASP's. The interfaces are abrupt, with no interlayer. A stack has a gap if r²SCAN gives it over 0.3 eV at its one k-point. The others are averaged in, and the barriers are unsound if they are the majority. The optical permittivity is from r²SCAN in VASP.", "check_against_measurements": {"summary": "Barriers for holes were compared with 18 photoemission values from three groups, mostly of simple oxides on GaN. A change of insulator within one group's values was 0.63 eV off, against 1.03 eV for predicting no change, but among the metal oxides alone it was hardly better than predicting no change. Barriers for electrons failed the same check (1.6 eV off, no better than no change), and oxynitrides, the interface's own dipole and the other properties are unchecked.", "properties": {"barrier for holes": {"bar": "missed, with an error in a change of 0.63 eV, where 0.5 was allowed and predicting no change gives 1.03", "least_change_taken_as_resolved": "0.65 eV"}}, "failed": {"barrier for electrons": "an error in a change of 1.63 eV, against a bar of 0.50 and 1.60 for predicting no change"}}, "known_limit": "Against 12 measured cases on GaN and SiC, ten of this method's conduction edges were within about 0.8 eV, as often high as low. MgO's was about 3 eV too low, and that of an oxide of Al and Ti 1.5 eV too high. So a change in the barrier for electrons between insulators was no better than predicting none.", "caveats": ["By our own rule, a cell is partly crystallised if its cations' strongest Bragg peak is over half a perfect crystal's. Glassy ones have 0.15 to 0.4 of it, and some lie between.", "The hybrid's gaps of these glasses can miss those of real films by about 2 eV either way. Silica's is 9.9 eV against a measured 8.9 (Afanas'ev and Stesmans, 2000), and MgO's barriers on GaN are 2.3 eV for holes and 0.1 for electrons, against a measured 1.2 and 2.8 (Supardan and colleagues, 2019)."], "against_photoemission": "This very pair wasn't compared. In the check's Al₂O₃ on 4H-SiC, the insulator's conduction edge over the channel's valence edge is 0.82 eV below one group's measured value, and the barrier for holes is 0.71 eV above one group's measured value. This design may miss by another amount.", "percent_of_stacks_with_a_gap": 100.0, "channel_gap_ev": 3.137, "values": {"electron_barrier_ev": 1.207, "hole_barrier_ev": 2.525, "insulator_gap_ev": 6.869, "density_g_cm3": 3.708, "optical_permittivity": 3.218}, "standard_errors_of_sampling": {"electron_barrier_ev": 0.113, "hole_barrier_ev": 0.102, "insulator_gap_ev": 0.036, "density_g_cm3": 0.031, "optical_permittivity": 0.033}, "partly_crystallised_but_counted_with_the_rest": {"stacks": "0 of 10", "cells_of_the_glass": "0 of 6"}, "definitions": "The barrier for holes is the channel's valence edge less the insulator's, and that for electrons is the insulator's conduction edge less the channel's. By our own rule, the glass's valence edge passes over one filled level for every 20 anions, which in oxides usually puts it 0.2 to 0.7 eV under the highest, and with nitrogen can put it further. Its conduction edge passes over up to as many empty levels that are spread over fewer than ten atoms.", "run_times": ["r²SCAN and HSE06 on the channel's crystal in our DFT code (8 atoms): 8 s on 16 vCPUs (Intel Xeon).", "melt, quench and vibrations of the glass with PET-MAD, 6 runs (114 atoms): 2,028 to 2,134 s each on 4 vCPUs (AMD EPYC).", "r²SCAN relaxation of the glass in our DFT code, 6 runs (114 atoms): 77 to 222 s each on 16 vCPUs (AMD EPYC, Intel Xeon).", "levels of the glass in our DFT code, once with HSE06 and twice with dielectric-dependent PBE0, 6 runs (114 atoms): 200 to 488 s each on 16 vCPUs (AMD EPYC, Intel Xeon).", "melt and quench of the insulator on the channel with PET-MAD, 10 runs (286 atoms): 795 to 2,167 s each on 16 vCPUs (AMD EPYC, Intel Xeon).", "r²SCAN relaxation of the stack in our DFT code, 10 runs (382 atoms): 193 to 562 s each on 16 vCPUs (AMD EPYC, Intel Xeon)."]}